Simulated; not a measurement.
{"formula": "Ni2GaSi", "space_group": "P4/mmm", "property": "orbital make-up of the electronic states", "method": {"name": "r²SCAN, with Löwdin's projections of the states", "program": "our DFT code", "known_error": "In our tests on 61 crystals, our DFT code and VASP agreed within 0.05 eV on a centre and 1 point on a share nine times in ten, but another choice of orbitals often changes a share by 10 to 60% of itself, and typically moves a centre by 0.1 eV, or by 0.3 for an early metal's d and 0.7 for a metal's p."}, "notes": ["Our DFT code projects the states on free atoms' orbitals, made orthogonal by Löwdin's method, and our own script averages over energy, so counts and shares are approximate.", "A shell's centre is the mean energy of the middle 80% of its filled states, over all its element's atoms, and its marks are the means around their 10% and 90% points. Its count includes its share of the bonds, so a formally empty shell has one too.", "Energies are from the Fermi level, and states are counted down to −12 eV, or −17 for Ga 4s, Ga 4p and Si 3p. A shell may have gaps between its marks, so its centre is a mean and needn't be a level. Weight in a distant band can pull a mark far out, and the centre too.", "Densities of states are of both spins, and are converged to about 5%, except beside narrow peaks and in dips. Those at the Fermi level are averaged over about 0.1 eV, so beside a steep edge they take in its tail.", "The rest of the states lies in shells that aren't named, such as most elements' outer s, or in no orbital, as between the atoms. Most metals' empty p shells aren't projected on, so their neighbours' counts and shares take in part of that weight."], "structure": {"cell": {"a": 2.784, "c": 5.886}, "sites": [["Ni", "2g", 0, 0, 0.2788], ["Ga", "1c", 0.5, 0.5, 0], ["Si", "1d", 0.5, 0.5, 0.5]], "relaxed_in": "r²SCAN", "starting_structure": "a calculated one from the Alexandria database"}, "values": {"filled_shells": {"Ni 3d": {"electrons_per_atom": 8.9, "centre_eV": -2.81, "lower_mark_eV": -4.9, "upper_mark_eV": -1.3}, "Ga 4s": {"electrons_per_atom": 1.0, "centre_eV": -8.24, "lower_mark_eV": -11.3, "upper_mark_eV": -4.2}, "Ga 4p": {"electrons_per_atom": 2.5, "centre_eV": -5.01, "lower_mark_eV": -10.1, "upper_mark_eV": -1.1}, "Si 3p": {"electrons_per_atom": 2.9, "centre_eV": -5.91, "lower_mark_eV": -10.2, "upper_mark_eV": -1.9}}, "states_at_the_fermi_level_per_eV_per_atom": 0.24, "mean_states_per_eV_per_atom_in_ranges_from_the_fermi_level": {"−1.5 to 0 eV": 0.54, "−0.3 to 0 eV": 0.26, "0 to 0.3 eV": 0.22, "0 to 1.5 eV": 0.3}, "shares_at_the_fermi_level_percent": {"Ni 3d": 47, "Ga 4p": 17, "Si 3p": 14, "Ga 4s": 7, "the rest": 15}, "states_at_the_fermi_level_per_eV_per_atom_of_its_element": {"Ni 3d": 0.22, "Ga 4s": 0.065, "Ga 4p": 0.16, "Si 3p": 0.13}}, "ground_state": {"method": "r²SCAN", "program": "our DFT code", "energy_above_hull_meV_per_atom": 100, "magnetic_order": "none"}, "notes_on_the_results": {"notes": ["Within 1.5 eV of the Fermi level the density of states, per eV and atom and averaged over about 0.1 eV, is highest (0.89) at −1.05 eV. It stays above half of that from −1.53 to −0.68 eV, which reaches beyond those 1.5 eV. Within 1.5 eV of the Fermi level it is lowest (0.20) at +0.30 eV."]}, "run_times": {"this_property": ["Our DFT code, r²SCAN single point with density of states (4 atoms, 1,014 k-points, 5,819-point k-mesh for the density of states): 14 s on 4 vCPUs (AMD EPYC)."]}}